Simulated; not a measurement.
{"formula": "Sr2YSbO6", "space_group": "P2_1/c", "property": "Seebeck coefficient against doping and temperature", "of": {"carriers": "electrons"}, "method": {"name": "Boltzmann equation at a constant relaxation time, on r²SCAN's bands with spin–orbit coupling", "program": "The DFT code and BoltzTraP2 26.3.1", "known_error": "In our only tests with gaps over 1 eV in r²SCAN, on three oxides and TiCoSb, whose gaps reach 2.2 eV, it fell short of all 14 measured coefficients, typically by a third. Our checks add no k-points between the lines that a note describes, so a value can occasionally be off by several times what they show, above all where many bands cross near an edge, as in a supercell."}, "notes": ["Each mass is that of one parabolic band with as many electrons and the same conductivity or Seebeck coefficient.", "The values without an axis are for grains of all orientations side by side. In so low a symmetry the axes are the conductivity's principal ones, which are found anew at each doping and temperature.", "While one sign of carrier conducts, the coefficient depends on how the relaxation time changes with energy, and not on its length. The second set of values has scattering in proportion to the density of states, which in doped crystals missed measurements by more, nearly always falling short, and sometimes had the wrong sign.", "Doping only moves the Fermi level in the static crystal's bands, which is crude at 10²¹ per cm³. Phonon drag and polarons are left out, and whether the crystal can be so doped or so heated isn't calculated.", "The remaining notes are on the crystal's structure and ground state.", "The gap in r²SCAN is typically 20 to 30% too narrow, by our tests."], "caution": "The crystal's structure or ground state is in some doubt; see the notes after the results.", "structure": {"cell": {"a": 5.814, "b": 5.865, "c": 10.07, "beta": 125.03}, "sites": [["Sr", "4e", 0.2583, 0.0328, 0.7505], ["Y", "2a", 0, 0, 0], ["Sb", "2d", 0.5, 0, 0.5], ["O", "4e", 0.1893, 0.0201, 0.2651], ["O", "4e", 0.2683, 0.7008, 0.039], ["O", "4e", 0.3438, 0.228, 0.0414]], "relaxed_in": "r²SCAN", "starting_structure": "a calculated one from the Materials Project"}, "values": {"net_doping_per_cm3": [1e+18, 1e+19, 1e+20, 1e+21], "seebeck_coefficient_microvolt_per_K": {"300 K": [-394, -206, -94, -44], "600 K": [-529, -337, -184, -83], "900 K": [-625, -430, -252, -115]}, "seebeck_coefficient_with_scattering_by_density_of_states_microvolt_per_K": {"300 K": [-339, -152, -12, -16], "600 K": [-427, -233, -67, -24], "900 K": [-497, -301, -123, -35]}, "seebeck_coefficient_by_axis_microvolt_per_K": {"best conducting": {"300 K": [-394, -206, -94, -44], "600 K": [-528, -336, -182, -84], "900 K": [-623, -428, -250, -116]}, "second": {"300 K": [-393, -206, -95, -43], "600 K": [-530, -338, -185, -82], "900 K": [-628, -432, -254, -114]}, "third": {"300 K": [-394, -207, -94, -44], "600 K": [-530, -337, -183, -83], "900 K": [-625, -429, -251, -115]}}, "conductivity_over_relaxation_time_1e18_per_ohm_m_s": {"300 K": [0.062, 0.61, 5.4, 40], "600 K": [0.055, 0.55, 5.0, 38], "900 K": [0.048, 0.48, 4.5, 36]}, "conductivity_over_relaxation_time_by_axis_1e18_per_ohm_m_s": {"best conducting": {"300 K": [0.064, 0.63, 5.6, 41], "600 K": [0.057, 0.56, 5.1, 39], "900 K": [0.049, 0.49, 4.6, 37]}, "second": {"300 K": [0.061, 0.6, 5.4, 40], "600 K": [0.055, 0.54, 5.0, 39], "900 K": [0.048, 0.47, 4.5, 36]}, "third": {"300 K": [0.06, 0.6, 5.3, 39], "600 K": [0.054, 0.54, 4.9, 38], "900 K": [0.047, 0.47, 4.4, 35]}}, "fermi_level_above_the_conduction_band_bottom_eV": {"300 K": [-0.05, 0.02, 0.15, 0.36], "600 K": [-0.17, -0.04, 0.11, 0.35], "900 K": [-0.33, -0.15, 0.05, 0.32]}, "conductivity_mass_in_electron_masses": {"300 K": [0.46, 0.46, 0.52, 0.7], "600 K": [0.51, 0.52, 0.56, 0.73], "900 K": [0.59, 0.59, 0.62, 0.78]}, "seebeck_mass_in_electron_masses": {"300 K": [0.46, 0.47, 0.72, 1.5], "600 K": [0.66, 0.68, 0.89, 1.5], "900 K": [0.93, 0.94, 1.1, 1.4]}, "highest_power_factor_over_relaxation_time_1e10_W_per_m_K2_s": {"300 K": 8.5, "600 K": 27, "900 K": 48}, "doping_at_that_power_factor_per_cm3": {"300 K": 5e+20, "600 K": 7e+20, "900 K": 8e+20}, "seebeck_coefficient_at_that_power_factor_microvolt_per_K": {"300 K": -62, "600 K": -99, "900 K": -128}, "with_a_coefficient_of_at_least_100_microvolt_per_K": {"highest_power_factor_over_relaxation_time_1e10_W_per_m_K2_s": {"300 K": 4.2, "600 K": 27}, "doping_at_that_power_factor_per_cm3": {"300 K": 7e+19, "600 K": 7e+20}, "seebeck_coefficient_at_that_power_factor_microvolt_per_K": {"300 K": -101, "600 K": -101}}, "gap_of_these_bands_eV": 4.79}, "ground_state": {"method": "r²SCAN", "program": "dft", "energy_above_hull_meV_per_atom": 0, "magnetic_order": "none"}, "notes_on_the_results": {"notes": ["The bands have a gap of 4.79 eV, against a gap of 4.79 eV without spin–orbit coupling.", "Within 0.3 eV of their bottom, the conduction bands have minima at Γ (one valley), at Γ (one valley, 0.13 eV higher) and at the zone-boundary point k = (0.5, 0.5, −0.5) (one valley, shared by 2 bands, 0.20 eV higher). Here k is in the reciprocal axes of the conventional cell. Valleys with a barrier of under 15 meV between them count as one. Where two bands cross, the interpolation can make the crossing look like a valley.", "The sums count the calculated bands' states within 1.2 eV of the band edges, with BoltzTraP2's limit on the Fermi function's argument (fd._FD_XMAX) set to 60. For the second set, our script finds the mean squared velocity at each energy in bins of 0.005 meV, on up to eight randomly shifted k-meshes.", "BoltzTraP2 interpolated the bands from 643 k-points that symmetry leaves distinct, and misses further points near the edges by about 1 meV. The crystal's lattice planes lie up to 8.2 Å apart, so each k-point near a band edge was put on a line of 12 across the zone, at right angles to those planes. As a check, the sums were repeated with lines of half as many, and with a Fourier series that is smoother from one line to the next, each time with other random shifts. That changes the given tables of Seebeck coefficients and conductivities by 1% or less, with a coefficient's size taken as at least 86 μV/K and at most 500.", "The highest power factor is sought among the dopings of 10¹⁷ to 10²¹ per cm³ that give the coefficient the carriers' own sign, and leave the Fermi level within 0.5 eV of the gap. At 300 and 600 K its coefficient is under 100 μV/K in size, so the carriers' own conduction of heat would leave a poor thermoelectric.", "The remaining notes are on the crystal's structure and ground state.", "Learned potentials relaxed some other structures of this formula and put them higher, and DFT didn't calculate them, so one may still be lower."]}, "run_times": {"this_property": ["r²SCAN+SOC single point with band energies, 5 runs (20 atoms, 36 k-points): from 33 s (bands at 46 k-points) to 3.7 min (bands at 212 k-points) on 16 vCPUs, summing to 7.5 min.", "BoltzTraP2, band interpolation and Boltzmann transport, 3 runs (20 atoms, 19 bands): from 37 s (403 irreducible k-points) to 44 s (643 irreducible k-points) on 4 vCPUs (AMD EPYC), summing to 2.0 min.", "BoltzTraP2, band interpolation and search for valleys (20 atoms, 19 bands, 224 irreducible k-points): 3 s on 4 vCPUs (AMD EPYC).", "Together these used 2.1 vCPU-hours."]}}